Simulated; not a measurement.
{"step": "Al(CH3CH(CH2)CH3)2I* → Al(CH3CH(CH2)CH3)I* + CH3CH(CH2)CH3*", "abbreviations": {"CH3CH(CH2)CH3": "isobutyl, C4H9"}, "face": "D0₂₃-ZrAl₃(110)", "about": "Part of a network of reactions for the thermal atomic layer deposition of ZrAl3 on itself. The slab was cut from the crystal at rev-vdW-DF2's lattice (a = 4.007, c = 17.296 Å), and is 8.6 Å thick, with its lowest 57% of atoms held and Al outermost. In rev-vdW-DF2 it had the lowest surface energy of 26 endings of 5 low-index faces that aren't polar, each in its smallest cell, at chemical potentials midway between those of the film's equilibria with its two neighbouring solids. In rev-vdW-DF2's tests of this slab with Cl, CO and an adatom, a finer k-mesh than the energies' moved an energy of adsorption by up to 0.03 eV (1.9%), a wider cell (where the site was the same) by 0.01 eV (0.7%), and more held layers by 0.05 eV (3.6%), where the percentages are of those energies' mean size. The film is taken to be this form of the crystal, though it may grow in another, or be amorphous.", "method": "Plane-wave PAW DFT in our DFT code. rev-vdW-DF2 made the structures and vibrations, from starts that learned potentials proposed, and r²SCAN+rVV10, optB88-vdW and RPBE are single points on those structures. optB88-vdW is close kin to rev-vdW-DF2, so their agreement shows little, and RPBE has no dispersion, so it binds large fragments too weakly. A star marks what is adsorbed. Each fragment is alone in its cell on a clean face, where a film that grows is crowded and rough. Energies are electronic, with no zero-point energy unless they say so. The slab is Al110Zr30, with its lowest 80 atoms held, in a cell of 2.45 nm² by 27.5 Å, with a dipole correction. Its k-mesh is 2×2 shifted for structures and 2×2 shifted for energies, which are extrapolated from a Gaussian smearing of 0.2 eV. Each energy had a search for lower electronic states. rev-vdW-DF2's also tested for a magnet, and the other methods have spin only where it found one. Wavenumbers are with the slab held still, so by the reduced mass the stretch of a bond to one of its atoms is too low, by up to about half where that atom is much the lighter. Reactants and products are each at their lowest found, and apart, from runs that aren't among those timed here. Free molecules and solids were relaxed in rev-vdW-DF2 too, in cells and meshes of their own, and each method has one cutoff for them and the slab. Atoms count as bonded within 1.22 times the sum of their covalent radii plus 0.1 Å, and hollows of different stacking aren't told apart.", "search": "The learned potential PET-MAD began 18 scans and 40 guesses with the bonds half made, and refined the lowest, which it also tried at 24 other places. Another learned potential climbed from 32 copies of the lowest tops. DFT tried 3 of the lowest paths, and a lower one may exist. Moves between sites and conformers are taken to be faster than the step. One calculator jumped between all these structures, which is the likely cause of any warning on its trajectory's energy.", "known_errors": ["Against 15 barriers of small molecules on Ru, Rh, Ir and NiAl, derived from measurements (three are those of functionals that match molecular beams, one of them RPBE), the mean absolute error was 0.41 eV (46% of the mean size) in rev-vdW-DF2, 0.50 (55%) in r²SCAN+rVV10, 0.35 (39%) in optB88-vdW and 0.16 (18%) in RPBE. On average rev-vdW-DF2 put the 7 from the gas 0.56 eV (77%) too low, the 5 splittings on the surface 0.29 eV (31%) too low and the 3 recombinations 0.28 eV (22%) too high. In rev-vdW-DF2, 29 differences between them of over 0.2 eV (0.87 on average) were 58% off, and 86% had the right sign. So rev-vdW-DF2 missed our pass mark (0.2 eV and 25%, with differences under 50% off and 85% right in sign). RPBE met it. Trends between faces are barely tested. No measured case had a halogen, a precursor or a large ligand, or was on Mo or a silicide.", "In all 26 whole reactions that were checked against tabulated enthalpies (of metal halides, carbonyls and RuO₄), all four methods put the way from the gaseous precursor to the film too far uphill, by a mean 1.6 to 1.9 eV a molecule (47% to 57% of the mean size). Their spread doesn't show this error, and how it's shared among the steps is unknown.", "A random 162 steps were searched again on PET-MAD alone, about three times as hard and from another seed. In rev-vdW-DF2 its top was over 0.1 eV lower (about 14% of a typical barrier) in 24, and that much higher in 11. Only 10 of the lower ones were converged saddles that lead to the products, and those were at most 0.5 eV lower.", "As a test of the program alone, VASP made r²SCAN+rVV10 single points on the same structures for 1099 steps of smaller fragments without spin. Its barriers differed from our DFT code's by a mean 0.004 eV (0.6% of their mean size), and by at most 0.03."], "outcome": "On the lowest proposed path DFT found no saddle, and its start relaxed straight to the products. The top is no stationary point: DFT relaxed it with its reacting coordinates held where PET-MAD's path was highest, and with springs on any other bond within the adsorbate that was about to part.", "reaction_energy_eV": {"rev-vdW-DF2": -0.41, "r²SCAN+rVV10": -0.33, "optB88-vdW": -0.41, "RPBE": -0.55, "range": "0.22 eV, 52% of their mean size (0.08 eV without RPBE)", "signs": "agree"}, "in_rev-vdW-DF2": {"apart": {"Al(CH3CH(CH2)CH3)2I*": "Al to 2 Al and 1 Zr; C to 1 Al; I to 1 Al", "Al(CH3CH(CH2)CH3)I*": "Al to 4 Al and 1 Zr; I to 1 Al", "CH3CH(CH2)CH3*": "C to 1 Al"}, "along_the_path": {"top": {"eV_against_the_top_on_the_structures_mesh": 0.0, "parting_Al1–C2_Å": 2.58, "bonded": "Al to 3 Al and 1 Zr; C to 1 Al; I to 1 Al"}, "after": {"eV_against_the_top_on_the_structures_mesh": -0.22, "parting_Al1–C2_Å": 3.55, "bonded": "Al to 4 Al and 1 Zr; C to 1 Al; I to 1 Al"}}, "at_the_top": {"bonds_to_the_slab_Å": {"Al1–Al(s)": [2.68, 3.0, 3.17], "Al1–Zr(s)": [2.91], "C2–Al(s)": [2.12], "I28–Al(s)": [2.79]}, "own_bonds_Å": {"C2–C5": 1.54, "C5–C7": 1.53, "C5–C11": 1.53, "Al1–C15": 2.0, "C15–C18": 1.54, "C18–C20": 1.53, "C18–C24": 1.53, "Al1–I28": 2.83}, "bader_charge_e": -1.13, "bader_charges_e": {"Al1": 1.11, "C2": -0.76, "C5": 0.09, "C7": 0.03, "C11": 0.0, "C15": -0.65, "C18": 0.07, "C20": 0.02, "C24": 0.01, "I28": -0.72}, "work_function_eV": {"clean": 4.21, "with_it": 4.15}, "d_band_centre_of_the_bonded_atoms_when_clean_eV": 1.24, "largest_move_of_a_slab_atom_Å": 0.2, "wavenumbers_cm-1": "91i 22 36 43 50 53 75 81 85 89 105 133 144 149 199 224 235 245 246 272 281 339 373 377 392 413 501 569 605 640 803 804 888 904 920 926 937 944 981 995 1043 1051 1141 1144 1152 1156 1179 1190 1295 1297 1304 1310 1335 1345 1359 1362 1370 1381 1414 1428 1432 1434 1441 1445 1446 1450 2817 2836 2874 2890 2903 2917 2923 2925 2927 2943 2954 2963 2986 2987 2991 2992 2993 3002", "structure_Å": "Al1 0.00 0.00 1.45; C2 0.14 2.43 2.31; H3 1.11 2.03 2.65; H4 0.40 3.49 2.10; C5 -0.85 2.46 3.50; H6 -1.05 1.43 3.83; C7 -0.21 3.20 4.67; H8 0.74 2.73 4.98; H9 0.02 4.25 4.39; H10 -0.88 3.22 5.55; C11 -2.18 3.09 3.12; H12 -2.71 2.50 2.35; H13 -2.03 4.12 2.74; H14 -2.86 3.16 3.99; C15 1.23 -0.59 2.92; H16 0.75 -0.44 3.90; H17 2.09 0.11 2.90; C18 1.78 -2.02 2.82; H19 2.13 -2.18 1.77; C20 2.99 -2.24 3.72; H21 3.79 -1.51 3.49; H22 3.41 -3.25 3.60; H23 2.72 -2.11 4.78; C24 0.70 -3.07 3.11; H25 -0.17 -2.98 2.44; H26 0.31 -2.95 4.14; H27 1.10 -4.09 3.01; I28 -2.48 -0.80 2.54; Zr(s) 0.07 -0.14 -1.45; Al(s) -0.08 2.37 0.20; Al(s) 2.43 0.90 -0.07; Al(s) -2.36 -1.31 -0.21"}}, "notes": ["Whatever has over nine atoms other than H is in a wider cell than the rest. Each energy is taken against its own cell's clean slab.", "Another path has a saddle in rev-vdW-DF2, at +0.14 eV from this top.", "No barrier was sought between the gas and its adsorbed state.", "In rev-vdW-DF2, r²SCAN+rVV10, optB88-vdW the top lies below the reactants or the products, so the barrier is at least the rise to the higher of those."], "run_times": ["a search for a fragment's poses with the learned potential PET-MAD (168 atoms): 2,343 s on 16 vCPUs (Intel Xeon).", "a search for a step's saddles with the learned potential PET-MAD (168 atoms): 1,473 s on 16 vCPUs (Intel Xeon).", "rev-vdW-DF2 search for a saddle and its ends in our DFT code, with the learned potential PET-MAD choosing the steps (168 atoms): 1,754 s on 16 vCPUs (AMD EPYC).", "rev-vdW-DF2 relaxation of a slab in our DFT code (140 atoms): 65 s on 16 vCPUs (AMD EPYC).", "rev-vdW-DF2 single point on a slab in our DFT code, with a search for lower electronic states, 3 runs (140 to 168 atoms): 54 to 1,026 s each on 16 vCPUs (AMD EPYC, Intel Xeon).", "r²SCAN+rVV10 single point on a slab in our DFT code, with a search for lower electronic states, 2 runs (140 to 168 atoms): 318 to 390 s each on 16 vCPUs (Intel Xeon).", "optB88-vdW single point on a slab in our DFT code, with a search for lower electronic states, 2 runs (140 to 168 atoms): 87 to 98 s each on 16 vCPUs (Intel Xeon).", "RPBE single point on a slab in our DFT code, with a search for lower electronic states, 2 runs (140 to 168 atoms): 33 to 56 s each on 16 vCPUs (AMD EPYC).", "searches for saddles and their ends with a learned potential, and not DFT (168 atoms): 52 s on one shared H100.", "rev-vdW-DF2 force constants of an adsorbate by finite differences in our DFT code, 5 runs (168 atoms): 1,147 to 6,967 s each on 16 vCPUs (AMD EPYC, Intel Xeon)."]}